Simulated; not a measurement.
{"material": "rutile TiO₂ with 1 P for Ti and 1 N for O in 16 formula units, in the lowest arrangement found, stress-free", "wanted": "its permittivity, soft modes and gap, as a capacitor's dielectric", "series": ["rutile TiO₂ with 1 M for Ti and 1 N for O in 16 formula units, in the lowest arrangement found, stress-free: M changes", "rutile TiO₂ with n times 1 P for Ti and 1 N for O, in the lowest arrangement found, stress-free: the share changes"], "method": "Plane-wave PAW DFT in VASP 6.6.1 (a patched build, r10), at 0 K and without spin, in a neutral periodic cell, Ti₁₅PO₃₁N. It has a cutoff of 600 eV, mostly the GW potentials, a correction for Pulay stress, and 8 k-points, moved a quarter of a step off Γ. The learned potential PET-MAD relaxed all 8 distinct arrangements of the added and missing atoms. It then searched for distortions from 178 shaken starts, and PBEsol relaxed its lowest 2 minima and went on from the lowest. The arrangements had two searches, of which the second and longer favoured symmetric ones, and replaced the first only if PBEsol put it 3 meV per formula unit lower. Each functional relaxed the atoms and the lattice itself, and went on downhill wherever a vibration at Γ was unstable, alone or with a strain, whose stiffness was taken from the learned potential. So only distortions with this cell's period were tried. Force constants are by central differences: along all 141 directions in PBEsol, and along the soft and polar ones (15 in r²SCAN+rVV10 and 19 in the LDA) in the others, with PBEsol's between the rest. Optical permittivities and Born charges are by perturbation theory, which VASP doesn't have for meta-GGAs. So each permittivity that is labelled r²SCAN+rVV10 has that functional's structure and forces, but PBEsol's optical part and Born charges on that structure. For fields of 1 MV/cm, the atoms are relaxed at fixed strain under the field's forces on their zero-field Born charges, with the symmetry that the field leaves. Gaps are on a finer mesh through Γ. A hybrid's is for the r²SCAN+rVV10 structure, as PBEsol's gap there plus the hybrid's change from it on a coarse mesh. The dielectric-dependent hybrid is PBE0 with its share of exact exchange set to 1 over PBEsol's mean optical permittivity there.", "definitions": "Permittivities are relative and at fixed strain, for one domain with classical ions at 0 K, and have no part from moving walls, hopping defects or carriers. a, b and c are the conventional axes of the ideal rutile structure, as this cell deforms them. Where it shears them, values along a, b and c are along the three perpendicular directions that lie nearest to them. A mean is a third of the trace. A numerical range is for every force constant being 0.1 eV/Å² stiffer or softer, and a permittivity is given as over a value where a direction that carries a dipole is too flat to resolve. The permittivity between two fields is the change in electric displacement over the change in field, each applied to the relaxed cell. An axis's soft mode is the lowest transverse vibration that gives at least a tenth of the ions' permittivity along it, or else the one that gives most. Where several give about a tenth, a slight change in the forces can change which that is. A negative frequency is an imaginary one. A polar distortion is one that allows a polarisation which the ions on their ideal sites wouldn't, and may be only a dopant's off-centring. Shifts are from the nearest ideal sites, less the anions' mean shift. Their polarisation has no part from the electrons, and includes that of the atoms that move around a dopant or vacancy, which isn't ferroelectricity. Space groups hold within 0.012 Å, and coordinations are Hoppe's effective ones. A cell's framework is the bonds of the cations on Ti's sites, up to 1.3 times each one's mean length. The cell counts as its phase while it keeps most of the ideal framework's bonds, gains few others, and keeps roughly its shape, so it may be tilted, distorted, or rebuilt around a dopant.", "known_errors": ["Against measurements, where the first method is judged by marks that were set beforehand. In these checks alone, a cell with any polar distortion counts as having a 1/ε of 0, since none of the measured crystals is ferroelectric.", "1/ε of rutile, anatase, SnO₂ and GeO₂ at room temperature, in r²SCAN+rVV10, PBEsol and the LDA: 7 values are off by a mean 27%, 31% and 21%, or with signs −23%, −31% and −19% (mark 20%). That misses.", "1/ε of rutile, titanates and BaZrO₃ under 50 K, in r²SCAN+rVV10, PBEsol and the LDA: 6 values are off by a mean 32%, 49% and 31%, or with signs −27%, −49% and −2.7% (mark 20%). That misses.", "1/ε between undoped oxides or their axes, in r²SCAN+rVV10, PBEsol and the LDA: 20 changes are off by 23%, 24% and 26% of their mean size (mark 50%); the sign is right in 20, 20 and 20 of 20 (mark 80%). That passes. Scored again afterwards, with each polar cell's own permittivity: 20 changes are off by 24%, 26% and 26% of their mean size; the sign is right in 20, 19 and 20 of 20.", "1/ε with doping or alloying, in rutile, perovskites and MgO, where Al in rutile has only a sign, in r²SCAN+rVV10, PBEsol and the LDA: 7 changes are off by 132%, 122% and 136% of their mean size (mark 50%); the sign is right in 8, 5 and 7 of 10 (mark 80%). That misses. Scored again afterwards, with each polar cell's own permittivity: 7 changes are off by 62%, 72% and 63% of their mean size; the sign is right in 8, 6 and 7 of 10.", "SrTiO₃'s permittivity between ±1 MV/cm at room temperature, from a fit that is probably extrapolated, and which of two directions in rutile a field lowers more, in r²SCAN+rVV10, PBEsol and the LDA: 1 value is off by 39%, 54% and 17%, or with signs 39%, 54% and 17% (mark 30%); the sign is right in 1, 1 and 1 of 1 (mark 100%). That misses.", "Undoped oxides' soft modes at room temperature, in r²SCAN+rVV10, PBEsol and the LDA: 11 values are off by a mean 17%, 27% and 15%, or with signs −14%, −27% and −9% (mark 15%). That misses.", "Undoped oxides' lattice constants at room temperature, in r²SCAN+rVV10, PBEsol and the LDA: 12 values are off by a mean 0.2%, 0.3% and 1.2%, or with signs −0.2%, −0.3% and −1.2% (mark 0.5%). That passes.", "Undoped oxides' optical permittivity, which for the first method is PBEsol's on its structure, in r²SCAN+rVV10, PBEsol and the LDA: 7 values are off by a mean 15%, 16% and 15%, or with signs 15%, 16% and 15% (mark 10%). That misses.", "Undoped oxides' gaps, mostly optical ones, in HSE06, the dielectric-dependent hybrid, r²SCAN+rVV10, PBEsol and the LDA: 18 values are off by a mean 8%, 6%, 29%, 42% and 40%, or with signs −2.6%, 3.0%, −29%, −42% and −40% (mark 10%); 11 changes are off by 38%, 20%, 38%, 48% and 43% of their mean size (mark 50%); the sign is right in 10, 11, 10, 9 and 10 of 11 (mark 80%). That passes.", "Undoped rutile TiO₂ is much too soft here. Its permittivity in r²SCAN+rVV10 is about 270 along a and 440 along c, against a measured 90 and 167 at room temperature, and 115 and 251 at 4 K (Samara and Peercy). So it probably turns polar too readily with strain or dopants. In PBEsol even the stress-free crystal distorts, by its vibration at (½, ½, ¼), which the real one doesn't.", "A ferroelectric cell's permittivity is that of one frozen domain. So a dopant or strain that makes it more polar can lower it here, and yet raise it at room temperature, by bringing the Curie point nearer. No such permittivity has a check against measurements.", "A finer k-mesh moved a soft mode's force constant by up to 0.1 eV/Å² in rutile, anatase and SrTiO₃, which is about 3% of a permittivity of 100, and 30% of one of 1,000. Equivalent axes can differ by as much. Four cases were repeated whole on finer meshes, which moved their gaps by under 1%.", "In the first 63 repeats in Quantum ESPRESSO, with other potentials, PBEsol's 1/ε differed by a median 3%. Soft crystals differed more: KTaO₃'s permittivity was about 330 here and 2,500 there, and BaO's 109 and 75.", "A doped cell is one arrangement, and not an average over them. So the arrangement, and the cell's shape, can decide the sign of a change, and of a trend with the share.", "The learned potential slightly favours polar forms. Of the first 135 cells that were searched again from another seed, two ended lower, by 1 and 4 meV per formula unit. "], "doubts": ["Some of these results are doubtful; see the notes after them."], "static_permittivity_along_a_b_c": {"r²SCAN+rVV10": [66.3, 74.8, 149], "PBEsol": [73.0, 80.7, 199], "LDA": [62.8, 69.1, 137]}, "mean_static_permittivity": {"r²SCAN+rVV10": 96.5, "PBEsol": 117, "LDA": 89.7}, "principal_static_permittivities": {"r²SCAN+rVV10": [59.0, 82.1, 149], "PBEsol": [62.6, 91.1, 199], "LDA": [58.6, 73.4, 137]}, "optical_permittivity_along_a_b_c": {"PBEsol on the r²SCAN+rVV10 structure": [6.59, 6.54, 7.85], "PBEsol": [6.53, 6.48, 7.84], "LDA": [6.67, 6.62, 7.92]}, "along c (the most polarisable axis in PBEsol)": {"static_permittivity's_numerical_range": {"r²SCAN+rVV10": [142, 156], "PBEsol": [185, 215], "LDA": [132, 143]}, "permittivity_between_fields_of_±1_MV_per_cm": {"r²SCAN+rVV10": 139, "PBEsol": 175, "LDA": 131}, "polarisation_gained_in_each_field_uC_per_cm2": {"r²SCAN+rVV10": [12.18, 12.18], "PBEsol": [15.36, 15.36], "LDA": [11.5, 11.5]}, "energy_stored_in_each_field_J_per_cm3": {"r²SCAN+rVV10": [5.89, 5.89], "PBEsol": [7.24, 7.24], "LDA": [5.62, 5.62]}}, "soft_mode_along_a_b_c_per_cm": {"r²SCAN+rVV10": [129, 129, 84], "PBEsol": [89, 89, 73], "LDA": [160, 139, 91]}, "its_share_of_the_ions'_permittivity": {"r²SCAN+rVV10": [0.13, 0.18, 0.22], "PBEsol": [0.12, 0.1, 0.34], "LDA": [0.13, 0.14, 0.22]}, "the_cell's_lowest_and_highest_optical_vibration_per_cm": {"PBEsol": [73, 1117]}, "gap_eV": {"r²SCAN+rVV10": 2.31, "PBEsol": 1.96, "LDA": 1.94, "HSE06": 3.47, "dielectric-dependent hybrid": 3.24}, "dielectric-dependent_hybrid's_share_of_exact_exchange": 0.143, "space_group": {"r²SCAN+rVV10": "Cm, with a polar distortion", "PBEsol": "Cm, with a polar distortion", "LDA": "Cm, with a polar distortion"}, "a_b_c_A": {"r²SCAN+rVV10": [4.597, 4.653, 2.951], "PBEsol": [4.609, 4.662, 2.942], "LDA": [4.563, 4.615, 2.921]}, "angles_deg": {"r²SCAN+rVV10": [90.0, 90.0, 90.0], "PBEsol": [90.0, 90.0, 90.1], "LDA": [90.0, 90.0, 90.0]}, "volume_per_formula_unit_A3": {"r²SCAN+rVV10": 31.56, "PBEsol": 31.6, "LDA": 30.76}, "mean_polar_shift_of_Ti_along_a_b_c_A": {"r²SCAN+rVV10": [0.008, 0.04, 0.0], "PBEsol": [0.005, 0.042, 0.0], "LDA": [0.01, 0.04, 0.0]}, "polarisation_of_the_ions'_shifts_by_formal_charges_uC_per_cm2": {"r²SCAN+rVV10": 32.0, "PBEsol": 32.4, "LDA": 32.7}, "what_explains_them_in_r²SCAN+rVV10": {"by_element": {"Ti": {"mean_bond_A": 1.941, "shortest_bond_A": 1.786, "coordination": 5.5, "largest_shift_A": 0.27, "mean_PBEsol_born_charge_along_a_b_c_e": [5.63, 5.77, 7.07]}, "P": {"mean_bond_A": 1.571, "shortest_bond_A": 1.556, "coordination": 3.9, "largest_shift_A": 1.56, "mean_PBEsol_born_charge_along_a_b_c_e": [5.34, 2.95, 4.11]}, "O": {"largest_shift_A": 0.41, "mean_PBEsol_born_charge_along_a_b_c_e": [-2.77, -2.84, -3.44]}, "N": {"largest_shift_A": 0.22, "mean_PBEsol_born_charge_along_a_b_c_e": [-3.82, -1.46, -3.64]}}, "framework's_bonds": {"ideal": 96, "lost": 3, "new": 1}, "valence_edge": {"over_the_mean_potential_at_the_oxygen_cores_eV": 122.79, "elements'_shares": {"O": 0.83, "N": 0.12, "Ti": 0.05}}, "conduction_edge": {"over_the_mean_potential_at_the_oxygen_cores_eV": 125.1, "elements'_shares": {"Ti": 0.94, "O": 0.06}}}, "changes": {"from": "rutile TiO₂, stress-free", "1000 over the mean static permittivity": {"r²SCAN+rVV10": 7.3, "PBEsol": 6.4, "LDA": 7.1, "methods_agree_on_the_sign": "yes"}, "the permittivity between fields of ±1 MV/cm along the most polarisable axis": {"r²SCAN+rVV10": -165.0, "PBEsol": -240.0, "LDA": -141.0, "methods_agree_on_the_sign": "yes"}, "the gap, in eV": {"r²SCAN+rVV10": 0.1, "PBEsol": 0.09, "LDA": 0.1, "HSE06": 0.07, "dielectric-dependent hybrid": 0.24, "methods_agree_on_the_sign": "yes"}}, "second_code": {"method": "PBEsol in Quantum ESPRESSO 7.5, with PseudoDojo's norm-conserving potentials at 100 Ry, on VASP's PBEsol structure and k-points. It has its own optical permittivity, Born charges and forces, with the ions free only along VASP's responses to fields. A negative inverse means that this structure is unstable there.", "1000_over_each_principal_static_permittivity": {"VASP": [5.0, 11.0, 16.0], "Quantum ESPRESSO": [5.4, 11.4, 16.4]}, "mean_optical_permittivity": {"VASP": 6.95, "Quantum ESPRESSO": 6.86}, "its_pressure_less_VASP's_GPa": -0.5}, "r²SCAN+rVV10_structure": {"cell_A": [[4.596, 4.651, 5.901], [4.596, 4.651, -5.901], [-4.599, 4.654, -5.901]], "fractional_positions": {"Ti": "0.1053 0.3791 0.9830; 0.0046 0.9929 0.0046; 0.3743 0.1262 0.9982; 0.1302 0.8549 0.5084; 0.0047 0.4969 0.5071; 0.2540 0.2476 0.5071; 0.6133 0.3718 0.5084; 0.4914 0.0337 0.4727; 0.8897 0.1364 0.5033; 0.2476 0.7500 0.0046; 0.6122 0.8722 0.9830; 0.4962 0.4908 0.0080; 0.8894 0.6142 0.0252; 0.7488 0.2382 0.0080; 0.7564 0.7687 0.4727", "P": "0.5349 0.6567 0.6282", "O": "0.0929 0.1001 0.4901; 0.2186 0.2750 0.6936; 0.4645 0.0156 0.6890; 0.0307 0.4734 0.3073; 0.0858 0.6029 0.9845; 0.2723 0.2209 0.2970; 0.1523 0.1518 0.9972; 0.3407 0.3516 0.9912; 0.5928 0.0996 0.9912; 0.0243 0.9799 0.7944; 0.2803 0.7252 0.7985; 0.1233 0.6563 0.5010; 0.3609 0.8337 0.4975; 0.2055 0.7816 0.1739; 0.4073 0.3723 0.5010; 0.5813 0.6134 0.4975; 0.7737 0.2318 0.7985; 0.4676 0.5303 0.1942; 0.6539 0.1484 0.5054; 0.8402 0.3528 0.4901; 0.7146 0.2696 0.1950; 0.9745 0.0234 0.1942; 0.6863 0.7456 0.6907; 0.9546 0.5256 0.6890; 0.5307 0.9805 0.3003; 0.3990 0.9052 0.9972; 0.7679 0.7253 0.2970; 0.6589 0.6455 0.0139; 0.8374 0.8513 0.9845; 0.9095 0.3950 0.0139; 0.9039 0.8985 0.5054", "N": "0.5410 0.4875 0.8035"}}, "notes_on_the_results": {"doubts": ["The rutile cell is partly rebuilt, since its framework has 1 bond that the ideal phase lacks.", "In r²SCAN+rVV10, PBEsol and the LDA the cell is polar, so its permittivity may be a frozen ferroelectric's, and far from that at room temperature."]}, "run_times": ["a search with the learned potential PET-MAD, 3 runs (48 atoms): 115 to 394 s each on 16 vCPUs (AMD EPYC, Intel Xeon).", "a search with the learned potential PET-MAD, 3 runs (48 atoms): 142 to 553 s each on 32 vCPUs (AMD EPYC, Intel Xeon).", "PBEsol permittivity and Born charges by perturbation theory in Quantum ESPRESSO (48 atoms): 5,236 s on 32 vCPUs (Intel Xeon).", "PBEsol forces on displaced atoms in Quantum ESPRESSO, 3 runs (48 atoms): 918 to 1,139 s each on 32 vCPUs (AMD EPYC, Intel Xeon)."]}